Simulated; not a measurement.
{"formula": "Fe2Pd9In", "space_group": "P4/mmm", "property": "Bader charges", "method": {"name": "r²SCAN, with Bader's analysis of the density", "program": "our DFT code", "known_error": "In our tests on over 100 crystals, our DFT code's and VASP's mean charges of an element differed by 0.01 e in the median, and by about 0.3 e at most, in perchlorates, where our DFT code's match a calculation with all the electrons."}, "notes": ["Sites are numbered by element in the order of the structure's list, and are given only where an element's atoms differ by 0.05 e or more.", "A Bader charge is not an oxidation state: in a salt it's usually smaller, and in an alloy it also counts how the atoms share the space.", "Our own script averages the atoms' charges, and gives any maximum of the density on a bond between two like atoms of a non-metal or metalloid to those atoms.", "Electrons between the atoms, as in an electride, count as an atom's unless the density has a maximum there.", "The remaining notes are on the crystal's structure and ground state.", "r²SCAN puts the magnetic metals Cr, Fe and Co too low in energy beside many of their compounds, so one that has been made can seem unstable, most of all where that element is among its competing phases.", "r²SCAN can give a metal moments that are too large, or that the real one lacks, and can choose the wrong order."], "structure": {"cell": {"a": 3.911, "c": 11.693}, "sites": [["Fe", "2g", 0, 0, 0.3356], ["Pd", "1c", 0.5, 0.5, 0], ["Pd", "2e", 0, 0.5, 0.5], ["Pd", "2h", 0.5, 0.5, 0.3385], ["Pd", "4i", 0, 0.5, 0.1774], ["In", "1a", 0, 0, 0]], "relaxed_in": "r²SCAN", "starting_structure": "a calculated one from the Alexandria database"}, "values": {"mean_charges_e": {"Fe": 0.85, "Pd": -0.28, "In": 0.83}, "charges_of_unlike_sites_e": {"Pd1": -0.32, "Pd2": -0.28, "Pd3": -0.26, "Pd4": -0.28}, "mean_basin_volumes_Å3": {"Fe": 10.8, "Pd": 15.9, "In": 14.5}}, "ground_state": {"method": "r²SCAN", "program": "our DFT code", "energy_above_hull_meV_per_atom": 12, "magnetic_order": "ferromagnetic"}, "run_times": {"this_property": ["Our DFT code, r²SCAN single point with Bader charges (12 atoms, 648 k-points, spin-polarised): 52 s on 16 vCPUs (AMD EPYC)."]}}